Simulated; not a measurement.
{"material": "amorphous MgAl₂O₄", "defect": "Cr in place of Mg", "method": "These results are calculated by density functional theory, in the hybrid HSE06 unless a key names another functional. The film is modelled by 6 periodic cells, with no surface, which were chosen from 8 for a low energy and a wide gap. First the learned potential PET-MAD-S 1.6 quenched them from the melt at about 60 K/ps, with springs to keep hot anions from pairing. r²SCAN then aged each by keeping whichever of over 100 local disturbances lowered it, and r²SCAN+rVV10 relaxed it to zero stress. Plain r²SCAN then relaxed its atoms once more. Each site is a random Mg atom of a cell. The film only relaxes about the defect, and isn't melted or annealed with it, so an impurity that was there during growth may be bonded otherwise. Our plane-wave PAW DFT code relaxed each charge at fixed volume and spin, first in r²SCAN (500 eV) from distorted starts and from the neighbouring charges' structures, and then in HSE06 (450 eV) from the best of those, at the k-point (¼, ¼, ¼), with Γ too for the band edges. Spin–orbit coupling and zero-point motion are left out. Charged cells have Kumagai and Oba's correction, and vertical levels that of Gake et al., both in our own code, with the film's dielectric constants from perturbation theory in r²SCAN, at Γ in one to three of its cells.", "known_error": "In our tests, mostly on vacancies, H and main-group guests in oxides and nitrides, a site's thermodynamic level in HSE06 moved by 0.05 eV in VASP at the same structures (root mean square), by 0.2 in a cell four times as large, and by 0.2 with 60% more starts, which moved a mean of six sites by 0.1. Most hardly moved, and a few by 1 eV or more. Those starts moved HSE06's vertical levels by 0.4 eV, and formation energies in both HSE06 and r²SCAN by 0.2, apart from two sites in Si₃N₄. Where we compared them, HSE06's gaps of such cells lay from about 1.5 eV under measured ones (SiO₂ and AlN) to about 1 over (Nb₂O₅), so whether a level near an edge is in a real film's gap isn't settled.", "check_against_measurements": "In HSE06, eleven vertical levels in amorphous oxides were 0.9 eV from measured absorption, photoemission and detrapping energies (root mean square), which misses our bar of 0.6, though an absorption also has the attraction that these leave out. The error in a change was 1.2 eV, against 2.1 for predicting none. HSE06's thermodynamic levels in two silicate glasses failed against redox potentials in melts: under 80% of pairs were in order, and changes were worse than predicting none. A melt compensates each charge and these cells don't, and the errors follow the defect's charge, by about 1 eV for each unit.", "definitions": "A level is the Fermi level at which two relaxed charges are equal in energy, whatever barrier lies between them. A vertical level keeps the atoms of its first charge, and has no attraction between electron and hole. Each method's edges are its own highest filled and lowest empty levels of the same cell with nothing added. They can be tail states, and they and the film's own traps can lie on the miscoordinated atoms that a fast quench leaves. U is the level at which a charge gains an electron less that at which it loses one. It is given only at sites where every carrier is on or beside the defect, and the spin on the Cr changes in both steps with no bond between anions made or broken, so its mean needn't be the difference of the mean levels. A carrier counts as spread if under about half of it lies in a sphere of 15 atoms' volume. So small a cell can't hold a shallow, hydrogen-like state. A state with no unpaired electron is spin-restricted. Each method has its own state of each charge, which is the lowest that it found, except that one with a spread carrier has to be 0.7 eV lower to count, and one with a carrier trapped elsewhere 0.5 eV. Charges that weren't tried can be lower, as the film itself can trap further carriers. A bond is any contact within 0.45 Å of the covalent radii's sum that no third atom bridges at over 80°. Formation energies have the Fermi level at the method's own valence edge, and exchange atoms with bcc Cr and hcp Mg. They leave out what the glass itself gained, where undoing the defect shows a gain. If the Cr held all the change, its formal valence would be the charge plus 2. An atom's spin or share is that in its Voronoi cell.", "charges_tried": ["+3", "+2", "+1", "0", "−1"], "charges_left_out_as_too_large_for_the_cell": ["+4"], "site": "6 of 6", "place_angstrom": [7.59, 2.41, 3.0], "bonds_of_the_Mg_that_was_there_in_r2scan": "O at 1.95, O at 2.06, O at 2.12, O at 2.21, O at 2.22, O at 2.39 Å", "the_host_cells_atoms_by_number_of_bonds_in_r2scan": {"Al": {"4": 23, "5": 6, "6": 1}, "Mg": {"4": 3, "5": 10, "6": 2}, "O": {"2": 1, "3": 36, "4": 23}}, "structure_before_relaxing_made_from_the_r2scan_host": {"lattice_angstrom": [[10.777, 0.455, 0.009], [0.46, 10.719, 0.26], [0.009, 0.255, 10.437]], "positions_angstrom": {"Al1": [5.58, 5.84, 9.17], "Al2": [3.42, 5.68, 2.55], "Al3": [3.19, 7.6, 10.4], "Al4": [10.91, 7.43, 4.45], "Al5": [8.45, 6.9, 9.33], "Al6": [9.54, 1.16, 0.2], "Al7": [2.92, 4.73, 9.94], "Al8": [7.82, 10.44, 2.09], "Al9": [3.44, 0.63, 5.79], "Al10": [1.06, 5.34, 6.93], "Al11": [5.1, 0.59, 8.4], "Al12": [5.46, 10.96, 3.28], "Al13": [1.21, 2.28, 7.05], "Al14": [6.69, 5.85, 2.71], "Al15": [5.14, 2.85, 4.36], "Al16": [1.05, 9.65, 5.52], "Al17": [4.01, 3.77, 7.15], "Al18": [10.53, 1.83, 4.26], "Al19": [8.96, 7.82, 1.98], "Al20": [1.14, 8.8, 1.33], "Al21": [8.56, 9.92, 9.48], "Al22": [2.88, 5.2, 4.97], "Al23": [10.39, 8.37, 7.39], "Al24": [2.62, 1.91, 9.52], "Al25": [9.21, 4.4, 7.42], "Al26": [1.63, 0.43, 1.91], "Al27": [6.62, 8.29, 3.85], "Al28": [11.25, 3.87, 10.9], "Al29": [7.09, 1.99, 6.51], "Al30": [5.28, 3.91, 1.31], "Mg31": [6.42, 8.4, 0.44], "Mg32": [6.76, 9.64, 7.0], "Mg33": [8.61, 10.13, 4.85], "Mg34": [3.24, 8.6, 4.04], "Mg35": [9.54, 4.7, 3.35], "Mg36": [6.44, 4.97, 5.8], "Mg37": [1.14, 10.15, 9.04], "Mg38": [9.51, 1.0, 7.07], "Mg39": [8.37, 6.99, 5.31], "Mg40": [8.75, 4.52, 0.59], "Mg41": [4.3, 10.02, 1.06], "Mg42": [0.45, 5.89, 0.9], "Mg43": [6.89, 3.56, 8.7], "Mg44": [2.75, 2.63, 2.42], "O45": [10.46, 10.87, 4.7], "O46": [2.54, 9.39, 2.22], "O47": [1.3, 1.29, 8.51], "O48": [1.77, 8.66, 10.11], "O49": [1.33, 8.23, 4.53], "O50": [3.48, 6.61, 4.06], "O51": [3.31, 3.4, 8.81], "O52": [2.79, 4.26, 3.44], "O53": [5.02, 10.57, 7.17], "O54": [6.17, 4.46, 10.26], "O55": [7.74, 4.51, 2.29], "O56": [11.22, 9.96, 7.28], "O57": [10.61, 4.61, 1.73], "O58": [6.79, 0.56, 3.42], "O59": [9.0, 8.45, 8.53], "O60": [0.23, 3.79, 7.29], "O61": [2.77, 5.04, 6.8], "O62": [7.05, 7.43, 2.1], "O63": [9.5, 6.68, 3.57], "O64": [8.37, 9.09, 3.19], "O65": [1.2, 4.74, 10.0], "O66": [4.53, 8.32, 0.25], "O67": [2.71, 10.2, 5.5], "O68": [9.26, 2.89, 3.88], "O69": [8.2, 11.1, 6.63], "O70": [6.72, 2.97, 5.14], "O71": [2.91, 2.23, 6.52], "O72": [7.25, 8.64, 5.49], "O73": [3.59, 3.76, 0.94], "O74": [3.87, 0.73, 9.61], "O75": [3.85, 6.18, 9.47], "O76": [6.9, 10.19, 9.01], "O77": [8.41, 9.19, 0.7], "O78": [9.37, 0.44, 9.09], "O79": [1.0, 5.57, 5.15], "O80": [8.39, 5.31, 6.21], "O81": [0.62, 10.52, 1.11], "O82": [8.37, 2.8, 7.48], "O83": [9.88, 8.12, 5.76], "O84": [5.13, 9.24, 3.8], "O85": [0.14, 1.45, 6.0], "O86": [4.4, 1.28, 4.47], "O87": [6.14, 10.24, 1.61], "O88": [1.12, 1.51, 3.17], "O89": [9.79, 3.11, 10.33], "O90": [4.51, 4.16, 5.38], "O91": [5.55, 2.85, 2.65], "O92": [8.17, 1.18, 1.26], "O93": [6.62, 6.41, 4.37], "O94": [2.45, 6.37, 1.26], "O95": [9.14, 6.56, 0.51], "O96": [6.7, 7.16, 9.39], "O97": [1.72, 1.91, 0.62], "O98": [0.48, 6.57, 7.94], "O99": [3.46, 0.77, 2.1], "O100": [5.12, 5.5, 2.06], "O101": [5.79, 2.13, 7.78], "O102": [8.58, 5.16, 8.91], "O103": [5.59, 4.83, 7.69], "O104": [10.78, 8.09, 1.86], "Cr105": [7.59, 2.41, 3.0]}}, "gap_in_hse06_ev": 5.0, "gap_in_r2scan_ev": 3.91, "levels": [{"charges": "+3/+2", "above_valence_edge_in_hse06_ev": 0.01, "below_conduction_edge_in_hse06_ev": 5.0, "above_valence_edge_in_r2scan_ev": -0.55}, {"charges": "+2/+1", "above_valence_edge_in_hse06_ev": 0.85, "below_conduction_edge_in_hse06_ev": 4.16, "above_valence_edge_in_r2scan_ev": 0.39}, {"charges": "+1/0", "above_valence_edge_in_hse06_ev": 3.53, "below_conduction_edge_in_hse06_ev": 1.48, "above_valence_edge_in_r2scan_ev": 3.04}, {"charges": "0/−1", "above_valence_edge_in_hse06_ev": 5.27, "below_conduction_edge_in_hse06_ev": -0.27, "above_valence_edge_in_r2scan_ev": 4.34, "notes_on_hse06": ["Here it lies above the conduction edge, so charge −1 is at best metastable.", "Here a carrier lies mainly on the film's atoms beyond the defect's first neighbours at charge −1, in a trap that the film has anyway or that the defect made."]}], "vertical_levels": [{"from_charge": "+3", "to_charge": "+2", "above_valence_edge_in_hse06_ev": 1.51, "below_conduction_edge_in_hse06_ev": 3.5}, {"from_charge": "+2", "to_charge": "+3", "above_valence_edge_in_hse06_ev": -1.48, "below_conduction_edge_in_hse06_ev": 6.48, "notes_on_hse06": ["Here it lies within the valence band."]}, {"from_charge": "+2", "to_charge": "+1", "above_valence_edge_in_hse06_ev": 2.63, "below_conduction_edge_in_hse06_ev": 2.38}, {"from_charge": "+1", "to_charge": "+2", "above_valence_edge_in_hse06_ev": -0.6, "below_conduction_edge_in_hse06_ev": 5.61, "notes_on_hse06": ["Here it lies within the valence band."]}, {"from_charge": "0", "to_charge": "+1", "above_valence_edge_in_hse06_ev": 1.62, "below_conduction_edge_in_hse06_ev": 3.39}], "u_by_charge_in_hse06_ev": {"+2": 0.84, "+1": 2.68}, "states_in_hse06": [{"charge": "+3", "unpaired_electrons": 1, "carriers": "on or beside the defect", "lowest_of_the_charges_tried_at_fermi_levels": "below 0.01 eV", "formation_energy_in_r2scan_ev": -0.21, "correction_included_in_hse06_ev": 2.21, "bonds_of_the_added_Cr": "O at 1.56, O at 1.78, O at 1.80, O at 1.88, O at 1.95 Å", "atoms_with_most_spin": [{"atom": "Cr105", "spin": 1.08}, {"atom": "O58", "spin": -0.16, "from_the_added_atom_angstrom": 1.6, "bonds": "Cr at 1.56, Al at 2.15 Å"}], "other_minima": [{"uncorrected_energy_over_this_in_hse06_ev": 0.41, "unpaired_electrons": 3, "carriers": "some trapped elsewhere in the film"}], "unpaired_electrons_tried_in_either_method": [1, 3], "starts": {"HSE06": 3, "r²SCAN": 13}, "largest_force_ev_per_angstrom": 0.025, "relaxed_positions_of_atoms_that_moved_over_0.15_angstrom": {"Al2": [3.48, 5.51, 2.47], "Al6": [9.59, 1.18, -0.04], "Al8": [7.78, 10.42, 1.81], "Al12": [5.01, 10.91, 3.35], "Al14": [6.69, 5.82, 2.86], "Al15": [4.75, 3.01, 4.24], "Al21": [8.54, 10.12, 9.61], "Mg31": [6.42, 8.04, 0.48], "Mg33": [8.86, 9.84, 4.96], "Mg34": [3.18, 8.45, 3.9], "Mg35": [9.88, 4.82, 3.38], "Mg36": [6.38, 5.12, 5.97], "Mg37": [1.25, 10.1, 8.89], "Mg40": [8.39, 4.46, 0.45], "Mg41": [4.37, 10.17, 1.01], "Mg44": [2.24, 2.83, 2.37], "O50": [3.43, 6.46, 3.96], "O52": [3.21, 3.95, 3.62], "O54": [6.3, 4.37, 10.35], "O55": [7.86, 4.46, 2.49], "O57": [11.21, 4.59, 2.0], "O58": [7.79, 1.4, 2.78], "O62": [7.09, 7.39, 2.26], "O64": [8.24, 9.34, 3.16], "O66": [4.59, 8.38, 0.4], "O67": [2.74, 10.3, 5.38], "O68": [9.23, 3.08, 4.07], "O69": [8.2, 11.11, 6.44], "O70": [6.74, 2.86, 4.95], "O73": [3.52, 3.92, 1.08], "O76": [6.95, 10.32, 8.88], "O77": [8.18, 8.97, 0.67], "O78": [9.58, 0.38, 8.91], "O87": [6.09, 10.68, 1.96], "O88": [0.89, 1.56, 3.1], "O89": [9.66, 3.18, 10.59], "O90": [4.67, 4.18, 5.55], "O91": [5.74, 2.99, 2.74], "O92": [7.94, 0.7, 0.23], "O95": [9.12, 6.37, 0.62], "O99": [3.25, 0.87, 2.12], "O101": [5.68, 2.17, 7.61], "O104": [10.69, 8.16, 1.7], "Cr105": [7.58, 2.83, 3.38]}}, {"charge": "+2", "unpaired_electrons": 2, "carriers": "on or beside the defect", "lowest_of_the_charges_tried_at_fermi_levels": "above 0.01 eV and below 0.85 eV", "formation_energy_in_r2scan_ev": -0.76, "correction_included_in_hse06_ev": 1.01, "bonds_of_the_added_Cr": "O at 1.71, O at 1.81, O at 1.94, O at 1.99, O at 2.20, O at 2.26 Å", "atoms_with_most_spin": [{"atom": "Cr105", "spin": 2.0}], "other_minima": [{"uncorrected_energy_over_this_in_hse06_ev": 0.53, "unpaired_electrons": 4, "carriers": "some trapped elsewhere in the film"}], "unpaired_electrons_tried_in_either_method": [0, 2, 4], "starts": {"HSE06": 3, "r²SCAN": 14}, "largest_force_ev_per_angstrom": 0.021, "relaxed_positions_of_atoms_that_moved_over_0.15_angstrom": {"Al2": [3.52, 5.51, 2.48], "Al12": [5.18, 10.92, 3.28], "Al15": [4.87, 3.0, 4.18], "Al29": [7.04, 2.0, 6.33], "Mg31": [6.45, 8.26, 0.47], "Mg33": [8.78, 9.93, 4.96], "Mg35": [9.67, 4.66, 3.24], "Mg40": [8.39, 4.43, 0.43], "Mg41": [4.38, 10.15, 0.95], "Mg44": [2.28, 2.83, 2.35], "O49": [1.41, 8.12, 4.67], "O50": [3.49, 6.47, 3.97], "O52": [3.25, 3.98, 3.56], "O57": [11.18, 4.53, 1.98], "O58": [7.13, 0.73, 3.52], "O68": [9.16, 2.76, 3.75], "O70": [6.69, 2.93, 4.85], "O73": [3.54, 3.89, 1.02], "O79": [1.07, 5.43, 5.11], "O87": [6.13, 10.44, 1.81], "O89": [9.71, 3.22, 10.46], "O90": [4.64, 4.17, 5.5], "O91": [5.71, 2.76, 2.55], "O95": [9.17, 6.41, 0.56], "O100": [5.24, 5.4, 2.06], "O101": [5.69, 2.22, 7.57], "Cr105": [7.51, 2.34, 3.14]}}, {"charge": "+1", "unpaired_electrons": 3, "carriers": "on or beside the defect", "lowest_of_the_charges_tried_at_fermi_levels": "above 0.85 eV and below 3.53 eV", "formation_energy_in_r2scan_ev": -0.38, "correction_included_in_hse06_ev": 0.31, "bonds_of_the_added_Cr": "O at 1.91, O at 1.95, O at 2.00, O at 2.04, O at 2.17, O at 2.23 Å", "atoms_with_most_spin": [{"atom": "Cr105", "spin": 2.85}], "unpaired_electrons_tried_in_either_method": [1, 3], "starts": {"HSE06": 1, "r²SCAN": 11}, "largest_force_ev_per_angstrom": 0.017, "relaxed_positions_of_atoms_that_moved_over_0.15_angstrom": {"Al2": [3.5, 5.54, 2.51], "Al15": [4.85, 3.01, 4.19], "Al29": [7.0, 2.04, 6.31], "Mg35": [9.66, 4.62, 3.27], "Mg40": [8.4, 4.43, 0.45], "Mg44": [2.38, 2.77, 2.37], "O52": [3.22, 4.02, 3.58], "O57": [11.16, 4.53, 2.0], "O68": [9.21, 2.77, 3.8], "O70": [6.65, 2.99, 4.86], "O73": [3.52, 3.9, 1.02], "O82": [8.26, 2.83, 7.38], "O89": [9.72, 3.2, 10.48], "O90": [4.6, 4.19, 5.52], "O91": [5.58, 2.71, 2.53], "O95": [9.17, 6.4, 0.57], "O101": [5.66, 2.22, 7.58]}}, {"charge": "0", "unpaired_electrons": 4, "carriers": "on or beside the defect", "lowest_of_the_charges_tried_at_fermi_levels": "above 3.53 eV", "formation_energy_in_r2scan_ev": 2.67, "bonds_of_the_added_Cr": "O at 1.98, O at 2.07, O at 2.09, O at 2.09, O at 2.48 Å", "atoms_with_most_spin": [{"atom": "Cr105", "spin": 3.69}], "unpaired_electrons_tried_in_either_method": [0, 2, 4], "starts": {"HSE06": 1, "r²SCAN": 12}, "largest_force_ev_per_angstrom": 0.033, "relaxed_positions_of_atoms_that_moved_over_0.15_angstrom": {"O92": [8.1, 1.07, 0.97], "Cr105": [7.53, 2.56, 2.98]}}, {"charge": "−1", "unpaired_electrons": 3, "carriers": "some trapped elsewhere in the film", "formation_energy_in_r2scan_ev": 7.01, "correction_included_in_hse06_ev": 0.11, "bonds_of_the_added_Cr": "O at 1.99, O at 2.08, O at 2.09, O at 2.13, O at 2.41, O at 2.43 Å", "atoms_with_most_spin": [{"atom": "Cr105", "spin": 3.68}, {"atom": "Mg43", "spin": -0.35, "from_the_added_atom_angstrom": 4.6, "bonds": "O at 1.97, O at 2.06, O at 2.16, O at 2.23 Å"}], "other_minima": [{"uncorrected_energy_over_this_in_hse06_ev": 0.02, "unpaired_electrons": 5}, {"uncorrected_energy_over_this_in_hse06_ev": 0.09, "unpaired_electrons": 3}], "unpaired_electrons_tried_in_either_method": [1, 3, 5], "starts": {"HSE06": 5, "r²SCAN": 14}, "largest_force_ev_per_angstrom": 0.009, "relaxed_positions_of_atoms_that_moved_over_0.15_angstrom": {"Mg43": [6.68, 3.27, 8.92], "O54": [6.22, 4.61, 10.3], "O81": [0.73, 10.52, 0.97], "O92": [8.35, 1.0, 1.27], "O101": [5.58, 2.17, 7.57], "O102": [8.71, 5.27, 8.96], "Cr105": [7.54, 2.55, 2.93]}}]}